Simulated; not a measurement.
{"title": "The residual resistivity of Ir (fcc) with Mg on sites of Ir, 12.0 for each 100 of all its sites", "composition, at.%": {"Ir": 88.0, "Mg": 12.0}, "the perfect crystal": "Ir (fcc), Fm-3m (225)", "series": ["The residual resistivity of Ir (fcc) with Mg on sites of Ir", "The residual resistivity of Ir (fcc) with defects, about 12 for each 100 of all the crystal's sites", "The residual resistivity of metals with Mg on sites of the host, about 12 for each 100 of all the crystal's sites"], "method": "The Kubo–Greenwood formula, summed by our own script on the levels and velocities of plane-wave PAW DFT in VASP 6.6.1, in r²SCAN, PBEsol and LDA, all on structures that PBEsol relaxed at 400 eV on 2×2×2 k-points. Each method has one self-consistent run on each cell, on 8 other inequivalent k-points, at 400 eV, with a Gaussian smearing of 0.1 eV and the PBE PAW datasets Mg and Ir. The runs have no spin, and no moments were tried. A periodic cell conducts perfectly by itself, so each one's conductivity, as a mean over directions, was summed with an added scattering rate η of 0.1 to 0.5 eV (a Lorentzian's half width), and fitted to 1/(ρ + aη) + cη. The result is the cells' mean ρ, and the extrapolation is our own. The atoms are at rest, so it leaves out phonons, as well as grain boundaries, surfaces, spin–orbit coupling and localisation beyond the cell.", "structures found by": "Three supercells of different shapes each had 208 Ir sites. In each, 25 random Ir atoms were replaced by Mg. Each cell was shaken and relaxed on the learned potential PET-MAD, and PBEsol then relaxed its atoms and its cell. The disorder is frozen in, and wasn't annealed. We didn't calculate whether the crystal would hold so much, or would hold it in this form, so a real film may instead have other defects, clusters or a second phase.", "our tests": "We compared about 680 of our results with about 3 defects for each 100 sites, in PBEsol, with the dilute limit by another method and program, which they needn't match exactly. In hosts with ample carriers, about 530 defects with no spin gave a median of 0.99 times that limit, with four fifths between 0.78 and 1.22 times, and all between 0.3 and 2.5. Another 70 weak scatterers, whose limit is under 5 µΩ·cm, gave 0.8 to 2.3 times, and 34 that were run with spin 0.2 to 1.9. In semimetals and other hosts with few carriers, 46 gave 0.1 to 3.3 times. That leaves out the cases that we call unresolved and ten whose guests lay in another place, and no larger amount was compared. The functionals share these errors, so their spread is no bound on them.", "lab check": "This method narrowly passed its lab check on crystals. r²SCAN (or PBEsol, for three with moments) was off by a factor of 1.32 on average, where our limit for passing is 1.35, against the measured residual resistivities of 21 crystals with 2 to 26% of vacancies or solutes. It gave 0.6 to 1.3 times the measured value, but 3.5 times for one nitride whose perfect crystal is unstable. It put in the right order all ten pairs that differ only in amount, and whose measured values differ by over 20%. None had interstitials or exchanged atoms, and none was of NiAl, TiN, Ru, Mo, Rh or Ir.", "doubts": ["Spin–orbit coupling, which these values lack, raised the resistivity of a lone defect of their sort by 16% in our other runs."], "results": {"r²SCAN": {"the residual resistivity, in µΩ·cm": 54.2, "the same from each cell alone, µΩ·cm": [54.8, 52.4, 55.3], "the same from η of 0.2 to 0.6 eV, µΩ·cm": 54.8, "the same for the perfect crystal, which should give zero, µΩ·cm": 0.1, "states at the Fermi level, per eV and atom": 0.81, "the perfect crystal's states there": 0.81}, "PBEsol": {"the residual resistivity, in µΩ·cm": 53.5, "the same from each cell alone, µΩ·cm": [53.4, 53.7, 53.3], "the same from η of 0.2 to 0.6 eV, µΩ·cm": 53.9, "the same for the perfect crystal, which should give zero, µΩ·cm": 0.1, "states at the Fermi level, per eV and atom": 0.86, "the perfect crystal's states there": 0.84}, "LDA": {"the residual resistivity, in µΩ·cm": 52.6, "the same from each cell alone, µΩ·cm": [52.8, 52.3, 52.7], "the same from η of 0.2 to 0.6 eV, µΩ·cm": 53.1, "the same for the perfect crystal, which should give zero, µΩ·cm": 0.1, "states at the Fermi level, per eV and atom": 0.86, "the perfect crystal's states there": 0.84}}, "the methods' range, as % of their mean": 3, "the resistivity over the number of defects for each 100 of all the sites, µΩ·cm": {"r²SCAN": 4.5, "PBEsol": 4.5, "LDA": 4.4}, "the relaxed cells, in PBEsol": {"density, g/cm³": 20.1, "the perfect crystal's density, g/cm³": 22.6, "swelling over the perfect crystal with as many sites, % by volume (unsure by 0.5 points or more)": 0.9, "the largest principal strain of any cell against the perfect crystal, at equal volumes, % (unsure by up to 2 points)": 0.1, "rms move of the atoms from their sites, Å": 0.04, "shortest and typical distance from an atom of the first element to the nearest of the second, Å": {"Mg–Mg": [2.7, 2.78], "Mg–Ir": [2.66, 2.69], "Ir–Ir": [2.63, 2.68]}}, "the first cell": {"vectors, Å": [[3.851, -9.614, 9.609], [3.847, -7.69, -11.528], [13.466, 5.765, 0.002]], "atoms, Å": [["Mg", 15.42, -13.47, -1.93], ["Mg", 19.24, -9.6, -1.91], ["Mg", 15.38, -11.5, 0.0], ["Mg", 7.7, -5.79, -9.6], ["Mg", 5.75, -9.61, -7.73], ["Mg", 11.57, -3.86, -7.7], ["Mg", 5.77, -11.54, -5.74], ["Mg", 15.41, -5.79, -1.92], ["Mg", 9.61, -13.45, 0.04], ["Mg", 5.75, -7.72, -5.77], ["Mg", 7.7, -9.61, -1.91], ["Mg", 13.48, -9.62, 3.88], ["Mg", 5.77, -5.77, -3.86], ["Mg", 9.64, -3.88, -1.94], ["Mg", 17.29, -3.83, 5.75], ["Mg", 1.93, -3.85, -5.77], ["Mg", 5.75, -3.85, -1.91], ["Mg", 7.63, -1.92, -1.94], ["Mg", 9.66, 0.01, -1.97], ["Mg", 3.84, -7.69, 0.01], ["Mg", 9.65, -1.91, 0.06], ["Mg", 9.57, -7.69, 5.77], ["Mg", 11.55, -5.75, 5.8], ["Mg", 13.51, -3.83, 5.76], ["Mg", 11.53, 3.85, 0.01], ["Ir", 17.29, -3.84, -9.63], ["Ir", 17.28, -5.8, -7.69], ["Ir", 17.3, -7.7, -5.74], ["Ir", 15.38, -11.49, -3.79], ["Ir", 17.31, -9.61, -3.86], ["Ir", 19.24, -7.69, -3.85], ["Ir", 17.32, -11.5, -1.95], ["Ir", 11.53, -5.78, -9.6], ["Ir", 13.53, -3.85, -9.59], ["Ir", 15.36, -1.93, -9.57], ["Ir", 9.6, -9.6, -7.68], ["Ir", 11.55, -7.67, -7.7], ["Ir", 13.48, -5.79, -7.68], ["Ir", 15.39, -3.85, -7.68], ["Ir", 9.61, -11.55, -5.75], ["Ir", 11.56, -9.6, -5.79], ["Ir", 13.46, -7.68, -5.76], ["Ir", 15.4, -5.8, -5.75], ["Ir", 17.23, -3.84, -5.77], ["Ir", 9.64, -13.45, -3.81], ["Ir", 11.55, -11.53, -3.86], ["Ir", 13.46, -9.62, -3.84], ["Ir", 15.38, -7.7, -3.87], ["Ir", 17.31, -5.77, -3.86], ["Ir", 9.59, -15.37, -1.94], ["Ir", 11.55, -13.46, -1.95], ["Ir", 13.41, -11.52, -1.93], ["Ir", 15.41, -9.57, -1.94], ["Ir", 17.31, -7.7, -1.92], ["Ir", 17.33, -9.59, 0.02], ["Ir", 19.26, -7.66, 0.01], ["Ir", 5.74, -7.66, -9.61], ["Ir", 9.53, -3.85, -9.6], ["Ir", 7.74, -7.7, -7.66], ["Ir", 9.65, -5.76, -7.67], ["Ir", 13.49, -1.91, -7.68], ["Ir", 15.37, 0.0, -7.71], ["Ir", 7.77, -9.64, -5.76], ["Ir", 9.62, -7.71, -5.75], ["Ir", 11.55, -5.8, -5.74], ["Ir", 13.49, -3.86, -5.76], ["Ir", 15.41, -1.89, -5.75], ["Ir", 7.72, -11.53, -3.84], ["Ir", 9.64, -9.62, -3.85], ["Ir", 11.55, -7.7, -3.83], ["Ir", 13.46, -5.77, -3.85], ["Ir", 15.38, -3.85, -3.82], ["Ir", 7.7, -13.42, -1.93], ["Ir", 9.65, -11.52, -1.94], ["Ir", 11.5, -9.6, -1.92], ["Ir", 13.48, -7.72, -1.92], ["Ir", 17.33, -3.83, -1.93], ["Ir", 7.72, -15.4, 0.02], ["Ir", 11.58, -11.52, 0.0], ["Ir", 13.45, -9.6, 0.03], ["Ir", 15.37, -7.74, 0.02], ["Ir", 17.32, -5.76, 0.01], ["Ir", 13.42, -11.53, 1.94], ["Ir", 15.4, -9.62, 1.95], ["Ir", 17.31, -7.69, 1.89], ["Ir", 3.81, -7.68, -7.7], ["Ir", 5.76, -5.82, -7.64], ["Ir", 7.72, -3.84, -7.62], ["Ir", 7.73, -5.78, -5.8], ["Ir", 9.65, -3.82, -5.75], ["Ir", 11.56, -1.92, -5.77], ["Ir", 13.45, -0.02, -5.77], ["Ir", 5.77, -9.61, -3.82], ["Ir", 7.74, -7.71, -3.86], ["Ir", 9.6, -5.77, -3.86], ["Ir", 11.56, -3.84, -3.87], ["Ir", 13.46, -1.93, -3.86], ["Ir", 15.4, 0.0, -3.83], ["Ir", 5.74, -11.55, -1.94], ["Ir", 9.63, -7.67, -1.91], ["Ir", 11.58, -5.78, -1.92], ["Ir", 13.45, -3.87, -1.91], ["Ir", 15.36, -1.96, -1.9], ["Ir", 7.69, -11.54, 0.0], ["Ir", 9.61, -9.63, 0.02], ["Ir", 11.53, -7.68, 0.01], ["Ir", 13.46, -5.79, 0.0], ["Ir", 15.37, -3.85, 0.02], ["Ir", 7.68, -13.47, 1.93], ["Ir", 9.61, -11.52, 1.92], ["Ir", 11.54, -9.61, 1.91], ["Ir", 13.48, -7.7, 1.92], ["Ir", 15.4, -5.77, 1.9], ["Ir", 17.3, -3.86, 1.94], ["Ir", 15.42, -7.67, 3.86], ["Ir", 17.31, -5.77, 3.85], ["Ir", 3.82, -5.76, -5.76], ["Ir", 5.74, -3.84, -5.8], ["Ir", 7.67, -1.91, -5.72], ["Ir", 3.81, -7.71, -3.82], ["Ir", 7.71, -3.85, -3.91], ["Ir", 9.62, -1.94, -3.85], ["Ir", 11.6, 0.0, -3.84], ["Ir", 13.49, 1.95, -3.83], ["Ir", 5.77, -7.68, -1.93], ["Ir", 7.71, -5.81, -1.92], ["Ir", 11.61, -1.92, -1.93], ["Ir", 13.47, 0.0, -1.91], ["Ir", 5.74, -9.62, 0.02], ["Ir", 7.68, -7.68, 0.01], ["Ir", 9.63, -5.77, 0.03], ["Ir", 11.6, -3.86, 0.03], ["Ir", 13.46, -1.93, 0.0], ["Ir", 15.37, -0.01, 0.0], ["Ir", 5.79, -11.51, 1.92], ["Ir", 7.71, -9.62, 1.91], ["Ir", 9.62, -7.7, 1.94], ["Ir", 11.52, -5.78, 1.94], ["Ir", 13.46, -3.86, 1.94], ["Ir", 15.38, -1.92, 1.94], ["Ir", 7.68, -11.53, 3.84], ["Ir", 9.63, -9.6, 3.83], ["Ir", 11.54, -7.69, 3.82], ["Ir", 13.48, -5.78, 3.81], ["Ir", 15.4, -3.84, 3.78], ["Ir", 13.46, -7.66, 5.77], ["Ir", 15.39, -5.82, 5.78], ["Ir", 3.81, -3.83, -3.83], ["Ir", 5.75, -1.91, -3.9], ["Ir", 7.67, 0.04, -3.88], ["Ir", 3.81, -5.77, -1.92], ["Ir", 11.55, 1.92, -1.94], ["Ir", 13.46, 3.85, -1.92], ["Ir", 5.78, -5.8, -0.01], ["Ir", 7.68, -3.88, 0.06], ["Ir", 11.59, 0.01, 0.03], ["Ir", 13.48, 1.92, 0.01], ["Ir", 5.78, -7.7, 1.92], ["Ir", 7.68, -5.78, 1.93], ["Ir", 9.62, -3.83, 1.91], ["Ir", 11.57, -1.92, 1.94], ["Ir", 13.48, 0.01, 1.93], ["Ir", 5.78, -9.63, 3.82], ["Ir", 7.68, -7.69, 3.84], ["Ir", 9.63, -5.77, 3.82], ["Ir", 11.53, -3.84, 3.81], ["Ir", 13.48, -1.92, 3.86], ["Ir", 15.39, 0.0, 3.83], ["Ir", 5.77, -11.52, 5.79], ["Ir", 7.67, -9.63, 5.77], ["Ir", 15.4, -1.84, 5.77], ["Ir", 11.53, -7.74, 7.7], ["Ir", 13.51, -5.79, 7.7], ["Ir", 15.39, -3.83, 7.69], ["Ir", 1.95, -3.87, -1.93], ["Ir", 3.84, -1.91, -1.91], ["Ir", 5.74, -0.02, -1.91], ["Ir", 3.81, -3.87, 0.03], ["Ir", 5.77, -1.92, 0.04], ["Ir", 7.66, 0.04, 0.02], ["Ir", 9.64, 1.86, 0.01], ["Ir", 3.85, -5.76, 1.92], ["Ir", 5.78, -3.84, 1.9], ["Ir", 7.68, -1.92, 1.92], ["Ir", 9.62, 0.02, 1.93], ["Ir", 11.54, 1.9, 1.92], ["Ir", 3.86, -7.66, 3.83], ["Ir", 5.8, -5.78, 3.85], ["Ir", 7.71, -3.87, 3.82], ["Ir", 9.62, -1.93, 3.83], ["Ir", 11.54, -0.04, 3.85], ["Ir", 5.8, -7.69, 5.76], ["Ir", 7.7, -5.74, 5.77], ["Ir", 9.62, -3.86, 5.76], ["Ir", 11.52, -1.95, 5.75], ["Ir", 5.76, -9.61, 7.69], ["Ir", 7.68, -7.69, 7.72], ["Ir", 9.59, -5.76, 7.71], ["Ir", 1.92, -1.92, 0.02], ["Ir", 3.85, -0.03, 0.0], ["Ir", 5.77, 1.93, -0.01], ["Ir", 1.92, -3.85, 1.94], ["Ir", 3.85, -1.91, 1.92], ["Ir", 5.76, 0.01, 1.93], ["Ir", 3.9, -3.86, 3.83], ["Ir", 3.88, -5.79, 5.76], ["Ir", 3.86, -7.68, 7.67], ["Ir", 3.88, -9.61, 9.59]]}, "run_times": ["relaxations with the learned potential PET-MAD, and not DFT, 4 runs (208 atoms): 25 to 32 s each on 4 vCPUs (AMD EPYC).", "PBEsol relaxation, in VASP, 4 runs (208 atoms): 1,807 to 4,679 s each on 32 vCPUs (AMD EPYC, Intel Xeon).", "r²SCAN single point with optical matrix elements, in VASP, 6 runs (208 atoms): 3,081 to 6,142 s each on 32 vCPUs (AMD EPYC, Intel Xeon).", "PBEsol single point with optical matrix elements, in VASP, 6 runs (208 atoms): 2,370 to 4,573 s each on 32 vCPUs (AMD EPYC, Intel Xeon).", "LDA single point with optical matrix elements, in VASP, 6 runs (208 atoms): 1,721 to 7,131 s each on 32 vCPUs (AMD EPYC, Intel Xeon)."]}